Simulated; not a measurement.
{"formula": "Pd5Pt6Au", "space_group": "Immm", "property": "Mössbauer parameters", "of": {"nucleus": "197Au"}, "method": {"name": "r²SCAN", "program": "dft", "known_error": "Those of linear gold(I) were 11 to 38% too small, and those of square-planar gold(III) up to 1.9 mm/s off, most of all where the measured one is near zero. These runs use the DFT code's usual PAW data, as the ground state did."}, "notes": ["The hyperfine field rests on the calculated magnetic order, leaves out its orbital and dipolar parts, which can be as large, and isn't given as a value. It has hardly been tested at this nucleus, and may be several times off.", "Spin–orbit coupling is left out, which can move the gradients at and beside Pt and Au. In our tests it moved some heavy elements' by next to nothing, and Bi's in Bi₂Se₃ by over half.", "The gradients are those of the magnetic state, whose order, uneven filling of the orbitals or slight distortion can give a site a gradient or an asymmetry that the structure's symmetry forbids."], "caution": "The crystal's structure or ground state is in some doubt; see the notes after the results.", "structure": {"cell": {"a": 3.924, "b": 7.94, "c": 11.773}, "sites": [["Pd", "2a", 0, 0, 0], ["Pd", "4i", 0, 0, 0.3334], ["Pd", "4j", 0.5, 0, 0.1674], ["Pt", "4h", 0, 0.2555, 0.5], ["Pt", "8l", 0, 0.2472, 0.1678], ["Au", "2d", 0.5, 0, 0.5]], "relaxed_in": "r²SCAN", "starting_structure": "a calculated one from the Alexandria database"}, "values": {"sites": {"Au": {"isomer_shift_mm_per_s": null, "quadrupole_splitting_mm_per_s": 0.06, "contact_hyperfine_field_T": null}}}, "ground_state": {"method": "r²SCAN", "program": "dft", "energy_above_hull_meV_per_atom": 34, "magnetic_order": "ferromagnetic", "kind_of_order_is_decided_in_this_method": false}, "notes_on_the_results": {"notes": ["The parameters are for atoms at rest. Velocities are for the γ ray of 77.3 keV. The splitting has the sign of eQVzz, for the ground level's tabulated quadrupole moment Q of +547 mb (Stone, IAEA, INDC(NDS)-0833, 2021).", "At Au the isomer shift comes out as +0.27 mm/s.", "At Au, a coarser mesh of k-points changes the quadrupole splitting by 0.02 mm/s.", "So its gradient, in 10²¹ V/m², isn't given as a value: Vzz = +0.57 along b and η = 0.04.", "At Au the calculation gives a contact hyperfine field of −17.6 T, counted as positive along the crystal's net spin moment.", "By Löwdin's projections in the DFT code, Au's d orbitals hold 9.67 electrons, and dxy + dx²−y² − (dxz + dyz)/2 − dz² is +0.03, with z along the axis of Vzz. These counts move charge from anions to cations, so they compare only between sites with like neighbours, and to about 0.03 electron. A positive imbalance makes Vzz more positive, but uneven p orbitals, which aren't counted, often outweigh it.", "The isomer shift is against a source in Pt, from the density at the nucleus by a straight line that is fitted to the measured shifts of 12 sites. It misses those by nearly a fifth of their range, so the shift isn't given as a value.", "The remaining notes are on the crystal's structure and ground state.", "The magnetic order is undecided, since the lowest states are too close to rank with confidence. DFT often gives a metal weak moments that the real one lacks, so this one's may not be real.", "The moments vanish in a run with spin–orbit coupling, so the magnetic order that is given may exist only without it."]}, "run_times": {"this_property": ["r²SCAN single point with electric field gradients (12 atoms, 1,080 k-points, spin-polarised): 3.4 min on 16 vCPUs (Intel Xeon).", "r²SCAN single point with electric field gradients on a coarser k-mesh as a check (12 atoms, 540 k-points, spin-polarised): 87 s on 16 vCPUs (Intel Xeon).", "r²SCAN single point (12 atoms, 540 k-points, spin-polarised): 53 s on 16 vCPUs (AMD EPYC).", "Together these used 92 vCPU-minutes."]}}